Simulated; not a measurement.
{"formula": "Ba2Zn5Si", "space_group": "Cmcm", "property": "relaxed structure and formation energy", "method": {"name": "r²SCAN", "program": "dft", "known_error": "On alloys and other crystals with few anions or none in our tests, it missed measured formation enthalpies by 0.05 eV per atom and volumes by 1.5% on average. Its competing phases and elements may have used any of our builds. Put on one zero, their energies agreed within 0.13 meV per atom in nine of ten, but about one magnetic run in fifty ended in another state."}, "notes": ["A learned potential took the relaxation's first steps, and DFT finished it. No distortion of lower symmetry was looked for, except any that an order of spins or orbitals brings, so the crystal may be unstable against one.", "The hull is built from a list of measured and predicted phases of these elements, in the same method. Most of those were relaxed by a learned potential and then loosely by DFT, which in a few left the potential's cell as it was.", "The states at the Fermi level are averaged over about 0.1 eV.", "A label such as Ba1 counts that element's sites, in the structure's order.", "The formation energy is relative to bcc Ba, hcp Zn and diamond Si.", "Our list of phases has no other structure of this formula, so none was compared."], "structure": {"cell": {"a": 4.899, "b": 16.753, "c": 9.094}, "sites": [["Ba", "4a", 0, 0, 0], ["Ba", "4c", 0, 0.2114, 0.25], ["Zn", "4c", 0, 0.4149, 0.25], ["Zn", "8f", 0, 0.1861, 0.6087], ["Zn", "8f", 0, 0.3526, 0.5172], ["Si", "4c", 0, 0.5647, 0.25]], "relaxed_in": "r²SCAN", "before_relaxation": {"source": "a calculated one from the Alexandria database", "space_group": "Cmcm", "cell": {"a": 4.953, "b": 16.951, "c": 9.154}, "sites": [["Ba", "4a", 0, 0, 0], ["Ba", "4c", 0, 0.2112, 0.25], ["Zn", "4c", 0, 0.4154, 0.25], ["Zn", "8f", 0, 0.1863, 0.6075], ["Zn", "8f", 0, 0.3525, 0.5193], ["Si", "4c", 0, 0.5641, 0.25]]}}, "values": {"formation_energy_eV_per_atom": -0.232, "energy_above_hull_meV_per_atom": 105, "cohesive_energy_eV_per_atom": 2.24, "band_gap_eV": 0.0, "states_at_fermi_level_per_eV_per_atom": 0.55, "unenhanced_sommerfeld_coefficient_mJ_per_K2_per_mol_of_atoms": 1.29, "density_g_per_cm3": 5.6, "volume_Å3_per_atom": 23.32, "magnetic_order": "none", "dimensions_of_bonding": 3, "is_polar": false, "nearest_neighbours_Å": {"Zn–Si": 2.51, "Zn–Zn": 2.57, "Ba–Zn": 3.26}, "neighbours": {"Ba1": "10 Zn (2 at 3.27, 4 at 3.48 and 4 at 3.63 Å) and 4 Si at 3.51 Å", "Ba2": "13 Zn at 3.26 to 3.41 Å and 2 Si at 3.47 Å", "Zn1": "1 Si at 2.51 Å, 6 Zn (2 at 2.64 and 4 at 3.24 Å) and 5 Ba (1 at 3.41 and 4 at 3.63 Å)", "Zn2": "6 Zn at 2.57 to 3.24 Å and 4 Ba (2 at 3.26, 1 at 3.27 and 1 at 3.29 Å)", "Zn3": "1 Si at 2.53 Å, 4 Zn (1 at 2.64, 2 at 2.78 and 1 at 2.91 Å) and 5 Ba (1 at 3.39, 2 at 3.41 and 2 at 3.48 Å)", "Si": "3 Zn (1 at 2.51 and 2 at 2.53 Å) and 6 Ba (2 at 3.47 and 4 at 3.51 Å)"}, "lowest_mixture_of_other_formulas": [{"formula": "BaZn5", "space_group": "Cmcm", "share_of_atoms": 0.625, "formation_energy_eV_per_atom": -0.26, "structure_is_from": "the Materials Project"}, {"formula": "BaZnSi", "space_group": "P6_3/mmc", "share_of_atoms": 0.312, "formation_energy_eV_per_atom": -0.468, "structure_is_from": "the Materials Project"}, {"formula": "Ba2Si", "space_group": "Pnma", "share_of_atoms": 0.062, "formation_energy_eV_per_atom": -0.448, "structure_is_from": "the Materials Project"}], "energy_above_that_mixture_meV_per_atom": 105}, "notes_on_the_results": {"notes": ["No lower state came from starting with parallel spins."]}, "run_times": {"relaxation_and_ground_state": ["The learned potential PET-MAD, first guess at the structure, which DFT may not use (16 atoms): 29 s on 4 vCPUs (AMD EPYC).", "r²SCAN single point, 2 runs (16 atoms): 13 s (96 k-points, light settings) and 38 s (24 k-points, spin-polarised) on 4 vCPUs (Intel Xeon).", "r²SCAN single point, 3 runs (16 atoms): from 13 s (96 k-points, spin-polarised, light settings) to 27 s (240 k-points) on 16 vCPUs, summing to 59 s.", "r²SCAN relaxation (16 atoms, 120 k-points, 6 steps): 13 s on 16 vCPUs (AMD EPYC).", "r²SCAN single point with band energies (16 atoms, 144 k-points, bands at 142 k-points): 42 s on 16 vCPUs (Intel Xeon).", "Together these used 36 vCPU-minutes."]}}